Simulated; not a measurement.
{"formula": "Ra2Am(BO3)2", "space_group": "C2/m", "property": "Bader charges", "method": {"name": "r²SCAN, with Bader's analysis of the density", "program": "our DFT code", "known_error": "In our tests on over 100 crystals, our DFT code's and VASP's mean charges of an element differed by 0.01 e in the median, and by about 0.3 e at most, in perchlorates, where our DFT code's match a calculation with all the electrons."}, "notes": ["A Bader charge is not an oxidation state: in a salt it's usually smaller, and in an alloy it also counts how the atoms share the space.", "Our own script averages the atoms' charges, and gives any maximum of the density on a bond between two like atoms of a non-metal or metalloid to those atoms.", "Electrons between the atoms, as in an electride, count as an atom's unless the density has a maximum there.", "The values leave out spin–orbit coupling.", "The remaining notes are on the crystal's structure and ground state.", "Nearly all the compounds of Am and Ra from which the hull is built are copies of like elements' compounds, so a missing competing phase is likelier than usual.", "A partly filled 5f shell has several states in r²SCAN, and a calculation can end in one that is up to 0.1 eV per atom above the lowest, with another gap and another ranking of the magnetic orders. In our tests against measurement, r²SCAN bound trivalent americium too weakly, by about 0.8 eV for each Am atom, and tetravalent by 0.4. So it can make americium divalent where it really isn't.", "The ground state's moments on americium are the spins alone, without the orbital moments that spin–orbit coupling brings. In trivalent americium, the usual kind, the orbital moment cancels the spin, so americium may really have no moment.", "r²SCAN can give a metal moments that are too large, or that the real one lacks, and can choose the wrong order."], "caution": "The crystal's structure or ground state is in some doubt; see the notes after the results.", "structure": {"cell": {"a": 10.068, "b": 5.571, "c": 7.049, "beta": 120.08}, "sites": [["Ra", "4i", 0.2095, 0, 0.6862], ["Am", "2a", 0, 0, 0], ["B", "4i", 0.4421, 0, 0.2491], ["O", "4i", 0.2855, 0, 0.1711], ["O", "8j", 0.0212, 0.2848, 0.2844]], "relaxed_in": "r²SCAN", "starting_structure": "a guess, made by putting other elements into another crystal's structure, with its cell estimated from like compounds, by learned potentials and a fit to DFT's volumes"}, "values": {"mean_charges_e": {"Ra": 1.62, "Am": 1.63, "B": 2.38, "O": -1.6}, "mean_basin_volumes_Å3": {"Ra": 27.0, "Am": 20.4, "B": 1.7, "O": 15.5}}, "ground_state": {"method": "r²SCAN", "program": "our DFT code", "energy_above_hull_meV_per_atom": 4, "magnetic_order": "ferromagnetic", "kind_of_order_is_decided_in_this_method": false}, "notes_on_the_results": {"notes": ["The remaining notes are on the crystal's structure and ground state.", "The magnetic order is undecided, since the lowest states are too close to rank with confidence.", "r²SCAN puts the filled 5f levels of americium too high and the empty ones too low, which can close a gap, and then makes its magnetic order unreliable. Such salts are usually insulators, so the real crystal may well have a gap.", "Spin–orbit coupling takes the ground state's density of states at the Fermi level from 0.06 to 0.35 per eV per atom."]}, "run_times": {"this_property": ["Our DFT code, r²SCAN single point with Bader charges (11 atoms, 480 k-points, spin-polarised): 46 s on 16 vCPUs (Intel Xeon)."]}}